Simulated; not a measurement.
{"formula": "Be2SnSiAs4", "space_group": "I-4", "property": "surface energy and band edges", "of": {"face": "(1 0 1)", "terminations": ["Be, with As at 0.48 Å and Sn at 1.23 Å beneath it as cut", "As, with Be at 0.48 Å and As at 0.89 Å beneath it as cut"]}, "method": {"name": "r²SCAN on a slab, with HSE06 for the band edges that are marked so", "program": "dft", "known_error": "In our tests on ten faces, ionisation energies were on average 0.4 eV off in HSE06 and 0.8 in r²SCAN, and up to 1.1 and 1.7 too low (MgO), and seven faces' affinities 0.3 and 0.4 eV off on average, and up to 0.9 and 1.2; the surface energy is untested."}, "notes": ["The band edges given are the crystal's own.", "The surface stress is rough: in our test on one face of a metal, it went from 0.8 to 1.9 N/m with the mesh and the thickness.", "The cut breaks 8.9 Be–As (2.26 to 2.29 Å) and 3.0 Sn–As (2.59 Å) bonds per nm², for the two new faces together.", "The slab's two sides differ, so its energy and stress are their means, and any pair of numbers is in the order of the terminations.", "The slab is bare and stoichiometric. A learned potential (PET-OMat) chose its cut and starting positions, from which r²SCAN relaxed it, with its middle held. A reconstruction may have been missed.", "The remaining notes are on the crystal's structure and ground state.", "With spin–orbit coupling a gap in r²SCAN is usually too narrow, so it needn't be nearer the real one than the gap without."], "caution": "Some of these results are doubtful; see the notes after them.", "values": {"mean_surface_energy_J_per_m2": 1.07, "ionisation_energy_eV": [5.11, 5.13], "electron_affinity_eV": [4.16, 4.18], "ionisation_energy_hse06_eV": [5.34, 5.12], "electron_affinity_hse06_eV": [4.02, 3.81], "work_function_eV": [5.11, 5.13], "mean_tensile_surface_stress_averaged_over_directions_N_per_m": 1.0, "outer_atoms_move_out_from_slab_middle_A": [{"Be": -0.95}, {"As": 0.02}]}, "structure": {"cell": {"a": 5.475, "c": 10.974}, "sites": [["Be", "2a", 0, 0, 0], ["Be", "2c", 0, 0.5, 0.25], ["Sn", "2b", 0, 0, 0.5], ["Si", "2d", 0, 0.5, 0.75], ["As", "8g", 0.2164, 0.23, 0.1322]], "relaxed_in": "r²SCAN", "starting_structure": "a calculated one from the Open Quantum Materials Database", "slab": {"atoms": 40, "thickness_A": 24.5, "surface_cell": {"a": 5.47, "b": 6.72, "gamma": 114.1}}}, "ground_state": {"method": "r²SCAN", "program": "dft", "energy_above_hull_meV_per_atom": 14, "magnetic_order": "none"}, "notes_on_the_results": {"notes": ["Relaxing moves Be atoms by up to 1.1 Å, so the values are of a face that has rearranged, and may no longer end as it was cut.", "The slab has no gap, because its faces have states of their own or charge passes between them. Moments or a larger reconstruction could open a gap and lower the energy.", "HSE06 was run on a mesh that is coarse for a slab with no gap, so its band edges are less sure.", "The values leave out spin–orbit coupling, which takes the crystal's gap from 0.95 to 0.85 eV, and can move both band edges.", "Another cut of this face, which the learned potential puts about as low or lower, wasn't calculated to the end or failed a check.", "The remaining notes are on the crystal's structure and ground state.", "At its size, the gap in r²SCAN is typically 20 to 40% too narrow, by our tests, and can be under half the real one."]}, "run_times": {"this_property": ["The learned potential PET-OMat, first guess at the structure, which DFT may not use (8 atoms): 15 s on 4 vCPUs (AMD EPYC).", "The learned potential PET-OMat, screening and relaxations of candidate slabs, 3 runs (at most 128 atoms): from 62 s (1 face) to 6.0 min (14 faces) on 16 vCPUs, summing to 8.0 min.", "r²SCAN single point, 21 runs: from 17 s (16 atoms, 126 k-points) to 7.0 min (80 atoms, 54 k-points, cell with vacuum) on 16 vCPUs (AMD EPYC), summing to 31 min.", "r²SCAN single point, 8 runs: from 8 s (8 atoms, 63 k-points) to 31 s (24 atoms, 12 k-points, cell with vacuum) on 4 vCPUs (AMD EPYC), summing to 2.7 min.", "r²SCAN relaxation in a fixed cell, 7 runs (cell with vacuum): from 22 s (24 atoms, 9 k-points, 6 steps) to 2.8 min (64 atoms, 15 k-points, 8 steps) on 16 vCPUs (AMD EPYC), summing to 8.1 min.", "r²SCAN single point with band energies, 2 runs (cell with vacuum): 95 s (40 atoms, 25 k-points, bands at 20 k-points) and 2.6 min (64 atoms, 18 k-points, bands at 22 k-points) on 16 vCPUs (AMD EPYC).", "r²SCAN single point with band energies, 2 runs (8 atoms, bands at 1 k-point): 7 s (4×4×4 k-mesh) and 8 s (5×5×5 k-mesh) on 4 vCPUs (AMD EPYC).", "HSE06 single point with band energies (8 atoms, 5×5×5 k-mesh, bands at 4 k-points): 44 s on 16 vCPUs (AMD EPYC).", "HSE06 single point, 3 runs (cell with vacuum): from 6.5 min (24 atoms, 9 k-points) to 27 min (48 atoms, 6 k-points) on 16 vCPUs (AMD EPYC), summing to 50 min.", "Together these used 27 vCPU-hours.", "These runs were for 5 cuts of its faces together."]}}